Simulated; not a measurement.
{"formula": "LaRhPdAs2", "space_group": "P4/nmm", "property": "electric field gradients and quadrupole couplings", "method": {"name": "r²SCAN", "program": "dft", "known_error": "In our tests on 74 crystals, 83 quadrupole couplings of various elements lay typically 10% from the measured ones, and within 25% four times in five, though small ones can be far off."}, "notes": ["The gradients are for atoms at rest. Vzz is the tensor's principal value of largest size. A coupling is the size of eQVzz/h, for the isotope's tabulated quadrupole moment Q (Stone, IAEA, INDC(NDS)-0833, 2021). A site's number counts its element's sites in the structure's order."], "caution": "Some of these results are doubtful; see the notes after them.", "structure": {"origin_choice": 2, "cell": {"a": 4.401, "c": 9.869}, "sites": [["La", "2c", 0.25, 0.25, 0.2525], ["Rh", "2c", 0.25, 0.25, 0.6113], ["Pd", "2a", 0.75, 0.25, 0], ["As", "2b", 0.75, 0.25, 0.5], ["As", "2c", 0.25, 0.25, 0.8594]], "relaxed_in": "r²SCAN", "starting_structure": "a calculated one from the Open Quantum Materials Database"}, "values": {"sites": {"La": {"Vzz_1e21_V_per_m2": 0.04}, "Rh": {"Vzz_1e21_V_per_m2": -4.3, "asymmetry": 0.0}, "Pd": {"Vzz_1e21_V_per_m2": null}, "As1": {"Vzz_1e21_V_per_m2": -7.84, "asymmetry": 0.0, "Vzz_axis": "along c", "isotope": "75As", "quadrupole_coupling_size_MHz": 59.0, "highest_NQR_line_MHz": 29.5}, "As2": {"Vzz_1e21_V_per_m2": 1.54, "asymmetry": 0.0, "Vzz_axis": "along c (towards a neighbouring Rh)", "isotope": "75As", "quadrupole_coupling_size_MHz": 11.6, "highest_NQR_line_MHz": 5.8}}}, "ground_state": {"method": "r²SCAN", "program": "dft", "energy_above_hull_meV_per_atom": 0, "magnetic_order": "none"}, "notes_on_the_results": {"notes": ["In 10²¹ V/m², Vzz comes out as −0.32 (asymmetry 0.00) at Pd. That isn't given as a value, since it's what is left of large parts that cancel, on which our codes have disagreed.", "At As2, a coarser mesh of k-points changes the gradient by 7%.", "By Löwdin's projections, As1's p orbital along the axis of Vzz holds 1.27 electrons, and the two across it 1.11 each on average; As2's p orbital along the axis of Vzz holds 1.19 electrons, and the two across it 1.25 each on average. These counts move charge from anions to cations, so they compare only between sites with like neighbours, and to about 0.03 electron. In our tests an imbalance of under 0.2 electron followed the gradient poorly.", "At La and Rh, a coarser mesh of k-points may change the gradient by up to a quarter, or by 0.04 × 10²¹ V/m² where it is small.", "At La the asymmetry comes out as 0.00, and 139La's coupling and highest NQR line as 0.186 and 0.04 MHz. Only Vzz is given as a value, and it shows only that the gradient is near zero, since in a metal so small a one may be mostly the k-mesh's noise."]}, "run_times": {"this_property": ["r²SCAN single point with electric field gradients (10 atoms, 2,028 k-points): 20 s on 16 vCPUs (AMD EPYC).", "r²SCAN single point with electric field gradients (10 atoms, 968 k-points): 30 s on 4 vCPUs (AMD EPYC).", "r²SCAN single point (10 atoms, 486 k-points): 41 s on 4 vCPUs (AMD EPYC).", "Together these used 10 vCPU-minutes."]}}